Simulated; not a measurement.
{"formula": "CrRh6Ga", "space_group": "P4/mmm", "property": "Bader charges", "method": {"name": "r²SCAN, with Bader's analysis of the density", "program": "our DFT code", "known_error": "In our tests on over 100 crystals, our DFT code's and VASP's mean charges of an element differed by 0.01 e in the median, and by about 0.3 e at most, in perchlorates, where our DFT code's match a calculation with all the electrons."}, "notes": ["A Bader charge is not an oxidation state: in a salt it's usually smaller, and in an alloy it also counts how the atoms share the space.", "Our own script averages the atoms' charges, and gives any maximum of the density on a bond between two like atoms of a non-metal or metalloid to those atoms.", "Electrons between the atoms, as in an electride, count as an atom's unless the density has a maximum there.", "The remaining notes are on the crystal's structure and ground state.", "r²SCAN puts the magnetic metals Cr, Fe and Co too low in energy beside many of their compounds, so one that has been made can seem unstable, most of all where that element is among its competing phases.", "r²SCAN can give a metal moments that are too large, or that the real one lacks, and can choose the wrong order."], "values": {"mean_charges_e": {"Cr": 1.05, "Rh": -0.28, "Ga": 0.66}, "mean_basin_volumes_Å3": {"Cr": 9.4, "Rh": 14.7, "Ga": 11.0}}, "structure": {"cell": {"a": 3.789, "c": 7.581}, "sites": [["Cr", "1a", 0, 0, 0], ["Rh", "1c", 0.5, 0.5, 0], ["Rh", "1d", 0.5, 0.5, 0.5], ["Rh", "4i", 0, 0.5, 0.2444], ["Ga", "1b", 0, 0, 0.5]], "relaxed_in": "r²SCAN", "starting_structure": "a calculated one from the Alexandria database"}, "ground_state": {"method": "r²SCAN", "program": "our DFT code", "energy_above_hull_meV_per_atom": 24, "magnetic_order": "antiferromagnetic"}, "run_times": {"this_property": ["Our DFT code, r²SCAN single point with Bader charges (16 atoms, 392 k-points, spin-polarised): 33 s on 16 vCPUs (AMD EPYC)."]}}